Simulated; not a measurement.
{"formula": "TlCeIn2Cl6", "space_group": "R3", "property": "electric field gradients and quadrupole couplings", "method": {"name": "r²SCAN+U (U = 1 eV on Ce)", "program": "dft", "known_error": "In our tests on 74 crystals, none a known magnet or with a U, 83 quadrupole couplings lay typically 10% from the measured ones, but small ones can be far off, and in four salts with nearly degenerate d orbitals Fe's Mössbauer splittings were mostly 1.6 to 3 times too large."}, "notes": ["The gradients are for atoms at rest. Vzz is the tensor's principal value of largest size. A coupling is the size of eQVzz/h, for the isotope's tabulated quadrupole moment Q (Stone, IAEA, INDC(NDS)-0833, 2021). A site's number counts its element's sites in the structure's order.", "Spin–orbit coupling is left out, which can move the gradients at and beside Tl, Ce and In. In our tests it moved some heavy elements' by next to nothing, and Bi's in Bi₂Se₃ by over half.", "We haven't compared a gradient at Tl with measurement, so the known error doesn't cover it.", "The gradients are those of the magnetic state, whose order, uneven filling of the orbitals or slight distortion can give a site a gradient or an asymmetry that the structure's symmetry forbids. Where it makes a site's atoms differ, the largest is given. An NQR line leaves out the hyperfine field of that order, which would split it.", "The remaining notes are on the crystal's structure and ground state.", "In our tests on UO₂, CeO₂ and CeF₃, the gap in r²SCAN+U was about 1 to 3 eV too narrow (against the measured gaps in Chen and Kaltsoyannis, J. Phys. Chem. C 126, 11426, 2022; Lukens et al., Chemical Science, 2023; and Itoh et al., Journal of Luminescence, 2009).", "r²SCAN+U can choose the wrong magnetic order, or give one to a crystal that really has none."], "caution": "The crystal's structure or ground state is in some doubt; see the notes after the results.", "structure": {"cell": {"a": 8.046, "c": 18.245}, "sites": [["Tl", "3a", 0, 0, 0], ["Ce", "3a", 0, 0, 0.4806], ["In", "3a", 0, 0, 0.2572], ["In", "3a", 0, 0, 0.771], ["Cl", "9b", 0, 0.4073, 0.218], ["Cl", "9b", 0.0754, 0.6663, 0.0447]], "relaxed_in": "r²SCAN+U (U = 1 eV on Ce)", "starting_structure": "a calculated one from the Alexandria database"}, "values": {"sites": {"Tl": {"Vzz_1e21_V_per_m2": 6.35, "asymmetry": 0.0}, "Ce": {"Vzz_1e21_V_per_m2": null}, "In1": {"Vzz_1e21_V_per_m2": -3.58, "asymmetry": 0.0, "isotope": "115In", "quadrupole_coupling_size_MHz": 66.7, "highest_NQR_line_MHz": 11.1}, "In2": {"Vzz_1e21_V_per_m2": 0.8, "asymmetry": 0.0, "isotope": "115In", "quadrupole_coupling_size_MHz": 14.9, "highest_NQR_line_MHz": 2.48}, "Cl1": {"Vzz_1e21_V_per_m2": 2.65, "asymmetry": 0.54, "Vzz_axis": "at 17° to its shortest bond (to Ce)", "isotope": "35Cl", "quadrupole_coupling_size_MHz": 5.24, "highest_NQR_line_MHz": 2.75}, "Cl2": {"Vzz_1e21_V_per_m2": -2.58, "asymmetry": 0.54, "Vzz_axis": "at 79° to its shortest bond (to Ce)", "isotope": "35Cl", "quadrupole_coupling_size_MHz": 5.09, "highest_NQR_line_MHz": 2.67}}}, "ground_state": {"method": "r²SCAN+U", "program": "dft", "energy_above_hull_meV_per_atom": 54, "magnetic_order": "ferromagnetic", "kind_of_order_is_decided_in_this_method": false}, "notes_on_the_results": {"notes": ["In 10²¹ V/m², Vzz comes out as +1.51 (asymmetry 0.00) at Ce. That isn't given as a value, since the f shell may be partly filled, and this calculation can't be relied on for which of its orbitals are filled.", "By Löwdin's projections, Cl1's p orbital along the axis of Vzz holds 1.77 electrons, and the two across it 1.85 each on average; Cl2's p orbital along the axis of Vzz holds 1.85 electrons, and the two across it 1.79 each on average. These counts move charge from anions to cations, so they compare only between sites with like neighbours, and to about 0.03 electron. In our tests an imbalance of under 0.2 electron followed the gradient poorly.", "The remaining notes are on the crystal's structure and ground state.", "The crystal's relaxation moved far from the starting structure.", "The magnetic order is undecided, since the lowest states are too close to rank with confidence. The spins lie 7.7 Å or more apart and hardly couple, so they would be paramagnetic at all but the lowest temperatures.", "The electrons with a U may settle in several states, and this is the lowest that a search found in this cell."]}, "run_times": {"this_property": ["r²SCAN+U single point with electric field gradients (10 atoms, 128 k-points, spin-polarised): 37 s on 16 vCPUs (Intel Xeon).", "r²SCAN+U single point (10 atoms, 128 k-points, spin-polarised): 41 s on 16 vCPUs (Intel Xeon).", "Together these used 21 vCPU-minutes."]}}